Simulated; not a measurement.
{"formula": "Hf2N2S", "space_group": "Immm", "property": "point defect", "of": {"defect": "Hf vacancy"}, "method": {"name": "r²SCAN supercell at one k-point, searched from several starting structures in PBEsol, corrected for its size, and set against HSE06's band edges", "program": "VASP 6.6.1, with our DFT code for the band edges and the permittivity, and pydefect 0.10.1 for the correction"}, "notes": ["Charges from +2 to −4 were calculated, in a supercell of 60 atoms whose images lie 10.7 Å apart. There, at one mean-value k-point, away from Γ, VASP relaxed 55 defect structures with PBEsol, and then, with r²SCAN, the best at each charge that the defect held. A relaxation stops, often at its first step in the second functional, once it is predicted to gain under 4 meV more in the first or 8 meV in the second, and that gain is counted. One that runs out of steps may have up to 50 meV left. The size correction (after Kumagai and Oba) uses a static permittivity of 11 to 45 by axis.", "At a charge of −2 or above, the vacancy's holes can bond the anions around it in many ways. So further starting structures brought those anions together, or moved one towards the empty site. The most promising new structures, if any, were also relaxed in r²SCAN, and count where it finds them clearly lower. A still lower one isn't ruled out.", "The remaining notes are on the crystal's structure and ground state.", "A real form can lie above another if it is made at high pressure or temperature. DFT can also misrank two forms, as r²SCAN puts rutile above anatase, and hcp Co above bcc.", "The gap in r²SCAN is typically 20 to 30% too narrow, by our tests."], "caution": "Some of these results are doubtful; see the notes after them.", "values": {"host_band_gap_eV": 3.2, "stable_charges": [2, -4], "transition_levels": [{"charges": "+2/-4", "above_valence_band_eV": 1.07, "below_conduction_band_eV": 2.13}], "formation_energy_with_fermi_level_at_valence_band_top_eV": {"+2": 4.66, "+1": 6.19, "0": 7.23, "-3": 10.33, "-4": 11.08}, "formation_energy_with_fermi_level_in_mid_gap_eV": 4.67, "growth_for_these_energies": {"favours_the_defect": "most", "chemical_potentials_from_elements_at_0_K_eV": {"Hf": -3.33}, "in_equilibrium_with": ["N₂ gas at 1000 K and 1 bar", "solid HfS₂ from the Materials Project"]}, "opposite_growth": {"chemical_potentials_from_elements_at_0_K_eV": {"Hf": -1.29}, "in_equilibrium_with": ["solid HfN from OQMD", "solid HfS from the Materials Project"], "adds_to_formation_energy_eV": 2.04}, "capture_of_a_carrier": {"charge_before": 2, "captures": "electron", "zero_phonon_line_eV": 1.67, "relaxation_energy_eV": 0.83, "mean_phonon_energy_meV": 28, "huang_rhys_factor": 29.4, "classical_barrier_to_nonradiative_capture_eV": 0.22, "emission_peak_if_radiative_eV": 0.85, "emission_width_at_300_K_eV": 0.51}}, "structure": {"cell": {"a": 3.504, "b": 4.13, "c": 11.454}, "sites": [["Hf", "4i", 0, 0, 0.174], ["N", "4j", 0.5, 0, 0.2786], ["S", "2b", 0, 0.5, 0.5]], "relaxed_in": "r²SCAN", "starting_structure": "a calculated one from the Materials Project"}, "ground_state": {"method": "r²SCAN", "program": "our DFT code", "energy_above_hull_meV_per_atom": 44, "magnetic_order": "none"}, "notes_on_the_results": {"notes": ["Aligned by the mean electrostatic potential, HSE06's valence-band top lies 0.43 eV below r²SCAN's, and its conduction-band bottom 0.27 eV above r²SCAN's, whose gap is 2.51 eV with the supercell's settings. These values leave out spin–orbit coupling, which hardly changes the ground state's gap. Unless it is said below, a deep level stays put while those edges move, so its depth changes by that edge's shift.", "The level (+2/−4) takes more than one electron at once (negative U), and there the charge +1 lies 0.46 eV higher, 0 lies 0.43 eV higher, −1 lies 1.09 eV higher, −2 lies 1.26 eV higher and −3 lies 0.32 eV higher.", "At a charge of −4, its 4 nearest N (at first 2.13 Å away) move about 0.2 Å outwards. At a charge of +2, one S atom nearby moves 2.9 Å, into the empty site, and then has 3 N at 1.68 to 1.71 Å.", "At a charge of 0 it or the atoms near it can rearrange, but the best such structure that was found misses being stable by 0.43 eV where it comes nearest: one S atom nearby moves 2.2 Å, into the empty site, and then has 2 N at 1.71 Å.", "At a charge of +2 the defect can capture an electron from the conduction-band bottom, which frees 1.67 eV. The atoms then move, by 5.0 amu^½ Å in mass-weighted distance, and give 0.83 eV to phonons, so the emission peaks at 0.85 eV. Of that relaxation, 0.16 eV is the correction for the cell's size, mostly for the ions' polarisation beyond it. The motion and its forces are only those within the cell. By the forces that set off that motion, the phonons' mean energy is 28 meV, and so the Huang–Rhys factor is 29. That makes the band 0.36 eV wide at half its height in the cold, and 0.51 eV at 300 K. The two states' parabolas cross 0.22 eV up, which is the classical barrier to capture without light. Any error in HSE06's gap passes into these energies. This capture is at the level (+2/+1), 1.53 eV above the valence-band top and 1.67 eV below the conduction-band bottom. That isn't among the levels above, since the state at a charge of +1 misses being stable by 0.46 eV where it comes nearest. In that state, with one unpaired electron and 45% of the atoms' spin on one S, one S atom nearby moves 2.5 Å, into the empty site, and then has 2 N at 1.64 Å. Stiff modes rule the phonons' mean energy, so the Huang–Rhys factor is a lower bound. In our tests in GaN, this method's emission peaks were 0.15 to 0.9 eV too low.", "With the Fermi level at the valence-band top, the formation energy is 8.96 eV at a charge of −1 and 10.20 eV at −2. By these runs those charges are never stable.", "N₂ is taken as no richer than at 1000 K and 1 bar, and all else is at 0 K. With the Fermi level less than 0.43 eV below the conduction-band bottom its energy is below zero, so it would form until it had pushed the Fermi level back.", "The size correction reaches 2.1 eV, so the energy at a charge of −4 is less sure. At a charge of +2 it has in effect become S on Hf's site beside a vacancy of S. No barrier to that change was calculated, so a plain vacancy may persist, with other levels. Only the nearest neighbours are listed, so longer bonds may be left out. HSE06 often makes so wide a gap too narrow, by a few tenths of an eV or, in the widest, by over 2 eV, so levels may lie further from one edge or both than is given, and one just inside the true gap may be missed. The edges' error also passes into the formation energies of charged states, and of those with a shallow or localised carrier.", "The remaining notes are on the crystal's structure and ground state.", "The crystal lies 44 meV per atom above another structure of this formula, one built by analogy with a form of Zr₂N₂S, in space group P6_3/mmc."], "on_the_method": {"known_error": "This sort of defect wasn't checked systematically, but donors' levels deeper than 0.1 eV were 0.4 eV from measured ones on average, and anion vacancies' 0.6 eV; formation energies were 0.5 eV off for Schottky and Frenkel pairs, nearly all in halides, and a like calculation of neutral oxygen vacancies was 0.8 eV off."}}, "run_times": {"this_property": ["Our DFT code, r²SCAN single point (5 atoms, 144 k-points): 6 s on 4 vCPUs (AMD EPYC).", "Our DFT code, HSE06 single point with band energies (5 atoms, 144 k-points, bands at 3 k-points): 44 s on 16 vCPUs (AMD EPYC).", "Our DFT code, r²SCAN single point with band energies (5 atoms, 243 k-points, bands at 4 k-points): 6 s on 4 vCPUs (AMD EPYC).", "Our DFT code, r²SCAN DFPT Γ-point phonons, permittivity and Born charges with their ground state (5 atoms, 200 k-points, further k-points of its own for the field's response): 25 s on 16 vCPUs (AMD EPYC).", "pydefect, finite-size charge corrections, 62 runs: 2 to 10 s each on 4 vCPUs, summing to 5.2 min.", "Its runs, timed or not, include those on the perfect crystal, and any on an element, but not those behind its hull of competing phases."]}}